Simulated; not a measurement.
{"material": "amorphous La₀.₇Zr₀.₃O₁.₆₅ on monolayer WS₂", "family": "amorphous insulators on monolayer channels", "design": {"channel": "WS2", "host": "La", "guest": "Zr", "share": 0.3, "nitrogen": 0}, "what": "one periodic stack of amorphous La₀.₇Zr₀.₃O₁.₆₅ and monolayer WS₂, with two interfaces", "formula": "La28W12Zr12H8O70S24", "method": "A stack is periodic, with one perfect trigonal prismatic sheet of 12 formula units between the two faces of a film of the insulator. The film was melted and quenched alone by the learned potential PET-MAD, with every mass set to 25 u, and four hydrogens on each face, which extra anions balance (two H₂O in an oxide). Restraints kept it within 21 Å, the anions apart, and each hydrogen on an anion near its face. That potential, with D3's dispersion, laid the sheet on the film and set the stack's height. Then r²SCAN+rVV10 relaxed its atoms for up to about eight steps at Γ, and r²SCAN at one other k-point lined up the sheet and the film's middle by the potentials at their atoms. The insulator's edges are medians over 6 cells of the glass alone, which PET-MAD quenched and r²SCAN relaxed. They are from PBE0 with 1/ε∞ of exact exchange, in one snapshot of PET-MAD's zero-point and 300 K vibrations. The sheet is cut from the 2H crystal, as r²SCAN+rVV10 relaxes that. Its edges are the free sheet's in HSE06, each moved as spin–orbit coupling moves r²SCAN's. The code is our DFT code, but for the crystal, the spin–orbit shifts and the glass's ε∞, which are VASP's.", "check_against_measurements": {"summary": "This method failed its check, against 20 barriers for holes by photoemission on MoS₂ and WS₂ of one or more layers. A change of insulator was 1.31 eV off (root mean square), where 0.5 was allowed and predicting no change gives 1.28. The values were 1.0 eV off, and the worst, one each of TiO₂ and ZnO, 2.5 eV. Three changes of channel on silica were 0.95 eV off, against 0.57. Six conduction edges by internal photoemission were from 0.4 eV too low to 1.4 eV too high. These figures are from before hydrogen was tethered to the anions in the melt. The channel's gap, which the barrier for electrons subtracts, is unchecked, as are the density, the permittivity and the bonds.", "properties": {}}, "caveats": ["The barriers rest on the dipoles of the film's faces, which the potential and the assumed amount of hydrogen set, and the standard errors leave that out. The potential feels no long-range field, and nothing keeps a film unpolarised. So a stack's barriers are for the film's middle, between faces whose own can differ by 2 eV. An insulator that is grown on a sheet may meet it quite differently, and its screening of the sheet's gap isn't included.", "A stack has a gap if r²SCAN gives it over 0.3 eV at its one k-point. The others are averaged in, and the mean is unsound if they are the majority.", "By our own rule, a cell is partly crystallised if its cations' strongest Bragg peak is over half a perfect crystal's. Glassy ones have 0.15 to 0.4 of it, and some lie between.", "The hybrid's gaps of these glasses can miss those of real films by about 2 eV either way. Silica's is 9.9 eV against a measured 8.9 (Afanas'ev and Stesmans, 2000).", "The quick quench leaves defects in some films, such as molecules of water, or silicon with under four anions."], "caution": "Some of these results are doubtful; see the notes after them.", "this_stack": {"electron_barrier_ev": 3.017, "hole_barrier_ev": 0.357, "r2scan_gap_at_one_k_point_ev": 1.758}, "mean_of_all_stacks": {"electron_barrier_ev": 3.221, "hole_barrier_ev": 0.154, "percent_with_a_gap": 100.0}, "partly_crystallised": false, "strongest_bragg_peak_of_the_cations": 0.342, "closest_pair_across_without_hydrogen": {"atoms": "S–O", "angstrom": 2.62}, "hydrogens_on_no_anion": 0, "oxygens_with_two_or_more_hydrogens": 0, "quench_ps": 15.0, "structure_from_learned_potential": {"lattice_angstrom": [[10.97, 0.0, 0.0], [-5.485, 9.5, 0.0], [0.0, 0.0, 25.338]], "sites_fractional": [["W", 0.132, 0.6677, 0.0578], ["S", 0.7973, 0.3347, 0.9961], ["S", 0.7993, 0.3339, 0.119], ["W", 0.299, 0.0009, 0.0571], ["S", 0.9652, 0.6655, 0.9957], ["S", 0.9659, 0.669, 0.1193], ["W", 0.1323, 0.1664, 0.0555], ["S", 0.7981, 0.8319, 0.9946], ["S", 0.7997, 0.8352, 0.1173], ["W", 0.2992, 0.5015, 0.0572], ["S", 0.9652, 0.1683, 0.9941], ["S", 0.9633, 0.1664, 0.1152], ["W", 0.465, 0.8341, 0.0571], ["S", 0.1329, 0.5019, 0.996], ["S", 0.1316, 0.4994, 0.1191], ["W", 0.4661, 0.334, 0.0581], ["S", 0.133, 0.9998, 0.9944], ["S", 0.1321, 0.0017, 0.1179], ["W", 0.631, 0.6683, 0.058], ["S", 0.3008, 0.335, 0.9954], ["S", 0.2977, 0.3334, 0.1184], ["W", 0.7975, 0.9995, 0.0555], ["S", 0.4655, 0.6678, 0.9955], ["S", 0.4645, 0.6684, 0.1192], ["W", 0.6319, 0.1674, 0.0573], ["S", 0.298, 0.8338, 0.9954], ["S", 0.2995, 0.8349, 0.1189], ["W", 0.7996, 0.5015, 0.058], ["S", 0.4658, 0.1682, 0.9961], ["S", 0.4658, 0.1669, 0.1194], ["W", 0.9665, 0.8338, 0.0564], ["S", 0.6322, 0.5038, 0.998], ["S", 0.6326, 0.5018, 0.1198], ["W", 0.9651, 0.3351, 0.0565], ["S", 0.6311, 0.0015, 0.995], ["S", 0.6332, 0.0007, 0.1183], ["O", 0.573, 0.0305, 0.5271], ["La", 0.7472, 0.9762, 0.5438], ["O", 0.4681, 0.5052, 0.4432], ["O", 0.7117, 0.8508, 0.6506], ["La", 0.5552, 0.2046, 0.585], ["O", 0.3058, 0.1675, 0.839], ["O", 0.616, 0.4234, 0.8088], ["O", 0.7844, 0.1701, 0.4135], ["O", 0.6254, 0.3714, 0.9111], ["La", 0.9279, 0.8988, 0.3007], ["La", 0.6383, 0.611, 0.6727], ["O", 0.9089, 0.4999, 0.7935], ["O", 0.3936, 0.3144, 0.3507], ["La", 0.4445, 0.4996, 0.5467], ["La", 0.4491, 0.7325, 0.8281], ["O", 0.4892, 0.3656, 0.6264], ["Zr", 0.2957, 0.3048, 0.6576], ["La", 0.7611, 0.1769, 0.3159], ["O", 0.9453, 0.0052, 0.2178], ["O", 0.0899, 0.3701, 0.387], ["Zr", 0.6572, 0.7105, 0.4315], ["La", 0.5629, 0.2344, 0.7522], ["Zr", 0.8072, 0.1102, 0.8068], ["O", 0.4156, 0.2696, 0.5134], ["O", 0.8645, 0.6663, 0.8714], ["O", 0.1196, 0.8839, 0.3289], ["O", 0.9609, 0.1055, 0.3464], ["O", 0.1421, 0.0879, 0.6466], ["O", 0.5965, 0.6626, 0.8721], ["Zr", 0.2772, 0.6, 0.6831], ["Zr", 0.9066, 0.54, 0.6165], ["O", 0.5285, 0.793, 0.4121], ["Zr", 0.9466, 0.1308, 0.4269], ["La", 0.255, 0.7896, 0.5532], ["O", 0.8116, 0.3472, 0.5797], ["La", 0.0517, 0.3735, 0.5586], ["La", 0.8348, 0.814, 0.8183], ["O", 0.8213, 0.4617, 0.6897], ["O", 0.7289, 0.1524, 0.7388], ["O", 0.6018, 0.3196, 0.4164], ["La", 0.261, 0.9609, 0.6827], ["O", 0.9441, 0.3095, 0.2584], ["O", 0.8288, 0.4146, 0.3481], ["Zr", 0.1873, 0.2758, 0.3449], ["O", 0.9897, 0.2967, 0.7895], ["O", 0.936, 0.0723, 0.729], ["O", 0.1884, 0.369, 0.7044], ["O", 0.9426, 0.0527, 0.8384], ["O", 0.0867, 0.8489, 0.77], ["O", 0.76, 0.5992, 0.5997], ["O", 0.9665, 0.4428, 0.886], ["O", 0.9487, 0.1755, 0.5048], ["O", 0.0385, 0.732, 0.6609], ["La", 0.0973, 0.258, 0.2219], ["O", 0.3403, 0.2172, 0.7217], ["O", 0.8248, 0.6443, 0.2694], ["O", 0.6436, 0.7269, 0.5152], ["O", 0.4056, 0.9821, 0.7639], ["O", 0.2703, 0.5623, 0.5238], ["O", 0.701, 0.2061, 0.8419], ["O", 0.3433, 0.792, 0.65], ["O", 0.9299, 0.9377, 0.574], ["O", 0.129, 0.5806, 0.7399], ["O", 0.4404, 0.6937, 0.7352], ["O", 0.8047, 0.6962, 0.738], ["O", 0.6717, 0.9044, 0.7924], ["O", 0.5195, 0.1059, 0.6664], ["Zr", 0.9253, 0.0037, 0.6555], ["O", 0.0829, 0.5012, 0.6349], ["O", 0.3441, 0.069, 0.4084], ["La", 0.1708, 0.0903, 0.546], ["La", 0.3457, 0.0783, 0.3159], ["Zr", 0.4064, 0.2806, 0.434], ["O", 0.5841, 0.2595, 0.2751], ["La", 0.2627, 0.9324, 0.837], ["La", 0.0687, 0.5161, 0.3183], ["Zr", 0.7837, 0.4638, 0.8606], ["O", 0.2222, 0.3128, 0.5807], ["O", 0.8322, 0.9233, 0.4457], ["La", 0.657, 0.4739, 0.3326], ["La", 0.875, 0.7353, 0.5261], ["O", 0.2278, 0.7017, 0.8432], ["Zr", 0.1007, 0.504, 0.8187], ["O", 0.1065, 0.8841, 0.5022], ["O", 0.4815, 0.9514, 0.8744], ["O", 0.3081, 0.8145, 0.4626], ["O", 0.223, 0.4219, 0.289], ["O", 0.1712, 0.144, 0.2839], ["La", 0.522, 0.0123, 0.4349], ["La", 0.2801, 0.598, 0.4326], ["O", 0.6744, 0.7024, 0.3493], ["La", 0.1547, 0.2135, 0.7849], ["La", 0.57, 0.9294, 0.7016], ["La", 0.8393, 0.42, 0.4396], ["La", 0.5079, 0.7827, 0.3198], ["La", 0.1258, 0.8274, 0.4177], ["O", 0.8981, 0.1517, 0.624], ["O", 0.7971, 0.6302, 0.4384], ["La", 0.9395, 0.3159, 0.6993], ["O", 0.4028, 0.5442, 0.6399], ["O", 0.7109, 0.9516, 0.2718], ["O", 0.2853, 0.688, 0.3433], ["O", 0.5208, 0.0014, 0.3377], ["La", 0.4516, 0.3848, 0.8746], ["Zr", 0.9664, 0.6527, 0.7358], ["O", 0.2653, 0.46, 0.8287], ["O", 0.1755, 0.198, 0.4271], ["O", 0.3062, 0.0079, 0.5872], ["O", 0.0551, 0.5916, 0.4146], ["O", 0.0117, 0.6159, 0.5446], ["H", 0.8428, 0.622, 0.2345], ["H", 0.5982, 0.2743, 0.2375], ["H", 0.7653, 0.9755, 0.2393], ["H", 0.9014, 0.9487, 0.1868], ["H", 0.6447, 0.6808, 0.9056], ["H", 0.0029, 0.45, 0.9211], ["H", 0.6218, 0.1372, 0.8632], ["H", 0.485, 0.9447, 0.9123]]}, "structure_after_r2scan": {"lattice_angstrom": [[10.97, 0.0, 0.0], [-5.485, 9.5, 0.0], [0.0, 0.0, 25.338]], "sites_fractional": [["W", 0.1233, 0.715, 0.0554], ["S", 0.7904, 0.3814, 0.9929], ["S", 0.7898, 0.3814, 0.1168], ["W", 0.2905, 0.0483, 0.0547], ["S", 0.9576, 0.7137, 0.9924], ["S", 0.9562, 0.7155, 0.1167], ["W", 0.1228, 0.2135, 0.0533], ["S", 0.7892, 0.8795, 0.9912], ["S", 0.7879, 0.8801, 0.1141], ["W", 0.2913, 0.5492, 0.0547], ["S", 0.9567, 0.216, 0.9913], ["S", 0.9545, 0.2126, 0.1148], ["W", 0.4567, 0.8814, 0.0543], ["S", 0.1251, 0.5497, 0.994], ["S", 0.124, 0.5476, 0.1172], ["W", 0.4582, 0.3807, 0.0544], ["S", 0.1242, 0.0474, 0.9915], ["S", 0.1236, 0.0479, 0.1155], ["W", 0.6221, 0.713, 0.0539], ["S", 0.2913, 0.3821, 0.9923], ["S", 0.29, 0.3808, 0.1158], ["W", 0.7895, 0.0476, 0.053], ["S", 0.4563, 0.7145, 0.9919], ["S", 0.4574, 0.7154, 0.1164], ["W", 0.6235, 0.2153, 0.0543], ["S", 0.2889, 0.881, 0.9926], ["S", 0.291, 0.882, 0.1168], ["W", 0.7901, 0.5478, 0.0545], ["S", 0.4564, 0.2136, 0.9925], ["S", 0.4574, 0.2146, 0.1168], ["W", 0.9568, 0.8809, 0.0536], ["S", 0.6241, 0.5471, 0.9925], ["S", 0.6235, 0.5477, 0.1165], ["W", 0.9567, 0.3817, 0.0547], ["S", 0.6229, 0.0487, 0.9921], ["S", 0.6242, 0.0479, 0.1159], ["O", 0.5784, 0.0178, 0.5284], ["La", 0.7496, 0.961, 0.5488], ["O", 0.4742, 0.4918, 0.4432], ["O", 0.7117, 0.8462, 0.6463], ["La", 0.5548, 0.187, 0.5817], ["O", 0.2763, 0.1406, 0.8489], ["O", 0.6046, 0.3843, 0.8105], ["O", 0.7976, 0.1581, 0.4168], ["O", 0.6146, 0.3774, 0.9161], ["La", 0.9354, 0.8843, 0.3027], ["La", 0.639, 0.6043, 0.6683], ["O", 0.9033, 0.4904, 0.7956], ["O", 0.4029, 0.3005, 0.3523], ["La", 0.4465, 0.4888, 0.5454], ["La", 0.4464, 0.7142, 0.8277], ["O", 0.5021, 0.344, 0.6496], ["Zr", 0.2959, 0.2885, 0.6621], ["La", 0.771, 0.1668, 0.3179], ["O", 0.9524, 0.9865, 0.2169], ["O", 0.1032, 0.359, 0.3876], ["Zr", 0.6663, 0.7008, 0.4315], ["La", 0.5692, 0.2485, 0.7323], ["Zr", 0.7942, 0.0997, 0.8152], ["O", 0.4203, 0.2602, 0.5156], ["O", 0.8349, 0.6431, 0.8743], ["O", 0.1283, 0.8734, 0.3296], ["O", 0.9722, 0.0949, 0.3469], ["O", 0.1434, 0.0723, 0.6462], ["O", 0.59, 0.6425, 0.8702], ["Zr", 0.2754, 0.5831, 0.6844], ["Zr", 0.8999, 0.5135, 0.6155], ["O", 0.5386, 0.7832, 0.4123], ["Zr", 0.9573, 0.114, 0.4288], ["La", 0.2526, 0.7723, 0.5532], ["O", 0.8114, 0.3222, 0.579], ["La", 0.0552, 0.3547, 0.5606], ["La", 0.8336, 0.8056, 0.8148], ["O", 0.816, 0.4372, 0.6899], ["O", 0.7205, 0.1456, 0.7472], ["O", 0.6107, 0.3035, 0.4205], ["La", 0.256, 0.9387, 0.6805], ["O", 0.9506, 0.2938, 0.2566], ["O", 0.8398, 0.4012, 0.3498], ["Zr", 0.1962, 0.2618, 0.3459], ["O", 0.9795, 0.2798, 0.795], ["O", 0.9331, 0.0515, 0.7297], ["O", 0.188, 0.3534, 0.7075], ["O", 0.9298, 0.0372, 0.8422], ["O", 0.0731, 0.829, 0.7698], ["O", 0.747, 0.5625, 0.5947], ["O", 0.9697, 0.4488, 0.8903], ["O", 0.9648, 0.1525, 0.5076], ["O", 0.0263, 0.7095, 0.6594], ["La", 0.1045, 0.2422, 0.2237], ["O", 0.3195, 0.1851, 0.7275], ["O", 0.831, 0.6309, 0.2716], ["O", 0.6483, 0.7164, 0.5148], ["O", 0.4007, 0.9612, 0.757], ["O", 0.2744, 0.5462, 0.5242], ["O", 0.7249, 0.2039, 0.8646], ["O", 0.3361, 0.7697, 0.6491], ["O", 0.9304, 0.9141, 0.5756], ["O", 0.124, 0.5648, 0.7409], ["O", 0.4394, 0.6777, 0.7354], ["O", 0.7913, 0.6696, 0.7378], ["O", 0.6693, 0.8934, 0.794], ["O", 0.5291, 0.0877, 0.6618], ["Zr", 0.9292, 0.9884, 0.6561], ["O", 0.0775, 0.4796, 0.6365], ["O", 0.354, 0.0563, 0.4094], ["La", 0.168, 0.0751, 0.5462], ["La", 0.3578, 0.068, 0.3165], ["Zr", 0.4142, 0.2658, 0.4356], ["O", 0.5956, 0.2511, 0.2775], ["La", 0.2715, 0.9259, 0.8297], ["La", 0.0789, 0.5036, 0.3196], ["Zr", 0.7718, 0.4427, 0.8624], ["O", 0.2331, 0.299, 0.5835], ["O", 0.8473, 0.9049, 0.4426], ["La", 0.6685, 0.4645, 0.3382], ["La", 0.8766, 0.7159, 0.5255], ["O", 0.2238, 0.688, 0.8461], ["Zr", 0.0955, 0.4922, 0.8199], ["O", 0.1099, 0.8642, 0.5038], ["O", 0.4888, 0.9439, 0.871], ["O", 0.3177, 0.8019, 0.4637], ["O", 0.2282, 0.4046, 0.2888], ["O", 0.1805, 0.1311, 0.2836], ["La", 0.5326, 0.0006, 0.436], ["La", 0.2925, 0.588, 0.4327], ["O", 0.6821, 0.6918, 0.349], ["La", 0.1393, 0.189, 0.7882], ["La", 0.5721, 0.9196, 0.7047], ["La", 0.8527, 0.4071, 0.442], ["La", 0.5206, 0.7757, 0.3199], ["La", 0.1372, 0.8164, 0.4183], ["O", 0.9105, 0.1412, 0.6252], ["O", 0.7987, 0.6106, 0.4364], ["La", 0.9367, 0.2941, 0.7024], ["O", 0.4012, 0.5231, 0.6414], ["O", 0.7212, 0.9423, 0.271], ["O", 0.2954, 0.677, 0.3422], ["O", 0.5329, 0.9941, 0.338], ["La", 0.4366, 0.3675, 0.8686], ["Zr", 0.9586, 0.6334, 0.7352], ["O", 0.2613, 0.4479, 0.8297], ["O", 0.1842, 0.1823, 0.4276], ["O", 0.3087, 0.9946, 0.5866], ["O", 0.0669, 0.5798, 0.4144], ["O", 0.0068, 0.5888, 0.5438], ["H", 0.86, 0.6044, 0.2397], ["H", 0.6202, 0.2759, 0.241], ["H", 0.7849, 0.9709, 0.241], ["H", 0.8934, 0.9258, 0.1891], ["H", 0.6657, 0.6341, 0.8877], ["H", 0.0285, 0.523, 0.9145], ["H", 0.6275, 0.1319, 0.8732], ["H", 0.4905, 0.9321, 0.9086]]}, "definitions": "The barrier for holes is the channel's valence edge less the insulator's, and that for electrons is the insulator's conduction edge less the channel's. By our own rule, the glass's valence edge passes over one filled level for every 20 anions, which in oxides usually puts it 0.2 to 0.7 eV under the highest, and with nitrogen can put it further. Its conduction edge passes over up to as many empty levels that are spread over fewer than ten atoms.", "notes_on_the_results": {"caveats": ["Half or more of this design's stacks partly crystallised, so its mean barriers aren't those of a wholly amorphous insulator."]}, "run_times": ["r²SCAN and HSE06 on the channel in our DFT code, 2 runs (3 to 12 atoms): 22 to 28 s each on 16 vCPUs (AMD EPYC, Intel Xeon).", "melt, quench and vibrations of the glass with PET-MAD, 6 runs (98 atoms): 1,840 to 1,894 s each on 4 vCPUs (AMD EPYC).", "r²SCAN relaxation of the glass in our DFT code, 6 runs (98 atoms): 285 to 915 s each on 16 vCPUs (AMD EPYC, Intel Xeon).", "levels of the glass in our DFT code, once with HSE06 and twice with dielectric-dependent PBE0, 6 runs (98 atoms): 290 to 583 s each on 16 vCPUs (AMD EPYC).", "melt and quench of the film with PET-MAD, 16 runs (118 atoms): 759 to 1,712 s each on 4 vCPUs (AMD EPYC, Intel Xeon).", "relaxation of the sheet on the film with PET-MAD and D3, 16 runs (154 atoms): 319 to 630 s each on 4 vCPUs (AMD EPYC, Intel Xeon).", "r²SCAN+rVV10 relaxation of the stack in our DFT code, 16 runs (154 atoms): 95 to 404 s each on 16 vCPUs (AMD EPYC, Intel Xeon)."]}